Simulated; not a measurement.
{"formula": "V2SnC", "space_group": "R-3m", "property": "altermagnetism and spin splitting", "method": {"name": "r²SCAN", "program": "dft", "known_error": "Its classing of a given order agreed with a second analysis for all 137 antiferromagnets in our tests, so it is as sure as the calculated order and structure."}, "notes": ["In the calculated order, spins are opposed in all of the V–V pairs at 2.68 Å and in none at 3.10 Å. The real crystal's pattern can be another.", "The values leave out spin–orbit coupling.", "The remaining notes are on the crystal's structure and ground state.", "r²SCAN puts grey tin, the reference for Sn, about 0.1 eV per atom too far below white tin, the metal (against the real difference in Mehl et al., arXiv:2010.07168). So a metal's formation energy can be about 0.1 eV too high for each Sn atom, as our fit to measured intermetallics also finds, with a wide scatter. That changes its energy above the hull only where elemental Sn is a competing phase.", "r²SCAN can give a metal moments that are too large, or that the real one lacks, and can choose the wrong order."], "caution": "The crystal's structure or ground state is in some doubt; see the notes after the results.", "structure": {"cell": {"a": 3.099, "c": 19.867}, "sites": [["V", "6c", 0, 0, 0.2168], ["Sn", "3a", 0, 0, 0], ["C", "3b", 0, 0, 0.5]], "relaxed_in": "r²SCAN", "starting_structure": "a calculated one from the Alexandria database"}, "values": {"is_altermagnet": false, "largest_spin_moment_within_a_sphere_μB": 0.79}, "ground_state": {"method": "r²SCAN", "program": "dft", "energy_above_hull_meV_per_atom": 58, "magnetic_order": "antiferromagnetic"}, "notes_on_the_results": {"notes": ["It isn't an altermagnet, since a translation takes one spin's atoms to the other's, which makes the two spins' bands the same at every k-point. None of the orders that were searched is one.", "The remaining notes are on the crystal's structure and ground state.", "The crystal's relaxation began in space group C2/m with 4 atoms in the primitive cell, and ended within 0.03 Å of the higher symmetry of space group R-3m.", "Another structure of this formula, one built by analogy with a form of Nb₂SnC, in space group P6_3/mmc, lies 13 meV per atom below the crystal."]}}